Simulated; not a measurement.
{"formula": "Ca5(BO3)3F", "space_group": "Cm", "property": "the band gap in LAK, TASK, mTASK or HLE17, semilocal stand-ins for a hybrid", "method": {"name": "a meta-GGA made for gaps, starting from the crystal as relaxed in r²SCAN", "program": "VASP 6.6.1", "settings": {"functional": "mTASK"}, "run_in": "mTASK", "in_general": "Each meta-GGA is self-consistent on the ground state's structure and magnetic order, without spin–orbit coupling. In our tests against measured gaps, mean errors for s–p semiconductors and wide-gap insulators were: TASK +0.1 and −0.5 eV, mTASK +0.4 and +0.5, LAK −0.2 and −2.4, HLE17 −0.3 and −1.7, and r²SCAN −0.6 and −2.5. All were low for oxides with empty d shells, and TASK averaged −0.7 in oxides and fluorides. VASP gives the levels, and our own scripts find the band edges. Any check in GPAW calls Libxc through a wrapper of our own for LAK and HLE17, and makes some of its PAW files afresh."}, "structure": {"cell": {"a": 8.122, "b": 16.041, "c": 3.534, "beta": 100.77}, "sites": [["Ca", "2a", 0, 0, 0], ["Ca", "4b", 0.112, 0.3824, 0.2933], ["Ca", "4b", 0.235, 0.1783, 0.6357], ["B", "2a", 0.3542, 0, 0.6758], ["B", "4b", 0.4194, 0.304, 0.0495], ["O", "2a", 0.1822, 0, 0.5869], ["O", "4b", 0.0569, 0.1453, 0.06], ["O", "4b", 0.2639, 0.3272, 0.8476], ["O", "4b", 0.4321, 0.2282, 0.2368], ["O", "4b", 0.4413, 0.0742, 0.7212], ["F", "2a", 0.7952, 0, 0.3928]], "relaxed_in": "r²SCAN", "starting_structure": "a measured one from the Crystallography Open Database"}, "values": {"band_gap_in_mTASK_in_eV": 7.55, "excess_of_the_least_direct_gap_over_the_band_gap_in_mTASK_in_eV": 0}, "notes_on_the_results": {"notes": ["Band gap in mTASK, by VASP, on the structure that r²SCAN gave: 7.55 eV, direct, at Γ.", "Band gap in r²SCAN itself, by our DFT code in the ground state: 4.91 eV, direct, at Γ."]}, "run_times": {"this_calculation": ["VASP, mTASK ground state and band-edge search (18 atoms, 48 k-points): 7.6 min on 16 vCPUs (AMD EPYC)."]}}